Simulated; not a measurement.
{"formula": "FeNi2PtN", "space_group": "P4/mmm", "property": "electric field gradients and quadrupole couplings", "method": {"name": "r²SCAN", "program": "our DFT code", "known_error": "In our tests on 74 crystals, none a known magnet or with a U, 83 quadrupole couplings lay typically 10% from the measured ones, but small ones can be far off, and in four salts with nearly degenerate d orbitals Fe's Mössbauer splittings were mostly 1.6 to 3 times too large."}, "notes": ["The gradients are for atoms at rest. Vzz is the tensor's principal value of largest size. A coupling is the size of eQVzz/h, for the isotope's tabulated quadrupole moment Q (Stone, IAEA, INDC(NDS)-0833, 2021).", "Spin–orbit coupling is left out, which can move the gradients at and beside Pt. In our tests it moved some heavy elements' by next to nothing, and Bi's in Bi₂Se₃ by over half.", "The gradient at Ni is less sure than the known error says. In our repeats of gradients over 0.3 × 10²¹ V/m² that passed our other checks, our DFT code's and VASP's sizes differed by over a quarter at 17 of 48 sites of Ni and 12 of 44 of Ir, against 4% of all others.", "The gradients are those of the magnetic state, whose order, uneven filling of the orbitals or slight distortion can give a site a gradient or an asymmetry that the structure's symmetry forbids. Where it makes a site's atoms differ, the largest is given. An NQR line leaves out the hyperfine field of that order, which would split it.", "The remaining notes are on the crystal's structure and ground state.", "r²SCAN can give a metal moments that are too large, or that the real one lacks, and can choose the wrong order."], "caution": "Some of these results are doubtful; see the notes after them.", "structure": {"cell": {"a": 3.787, "c": 3.842}, "sites": [["Fe", "1a", 0, 0, 0], ["Ni", "2e", 0, 0.5, 0.5], ["Pt", "1c", 0.5, 0.5, 0], ["N", "1b", 0, 0, 0.5]], "relaxed_in": "r²SCAN", "starting_structure": "a calculated one from the Alexandria database"}, "values": {"sites": {"Fe": {"Vzz_1e21_V_per_m2": -5.15, "asymmetry": 0.0}, "Ni": {"Vzz_1e21_V_per_m2": -0.74, "asymmetry": 0.57, "isotope": "61Ni", "quadrupole_coupling_size_MHz": 2.9, "highest_NQR_line_MHz": 1.53}, "Pt": {"Vzz_1e21_V_per_m2": null}, "N": {"Vzz_1e21_V_per_m2": -0.84, "asymmetry": 0.0, "Vzz_axis": "along c (towards a neighbouring Fe)", "isotope": "14N", "quadrupole_coupling_size_MHz": 0.414, "highest_NQR_line_MHz": 0.311}}}, "ground_state": {"method": "r²SCAN", "program": "our DFT code", "energy_above_hull_meV_per_atom": 30, "magnetic_order": "ferromagnetic"}, "notes_on_the_results": {"notes": ["In 10²¹ V/m², Vzz comes out as −1.87 (asymmetry 0.00) at Pt. That isn't given as a value, since it's what is left of large parts that cancel, on which our codes have disagreed.", "By Löwdin's projections, N's p orbital along the axis of Vzz holds 1.49 electrons, and the two across it 1.46 each on average. These counts move charge from anions to cations, so they compare only between sites with like neighbours, and to about 0.03 electron. In our tests an imbalance of under 0.2 electron followed the gradient poorly.", "At Fe and Ni, a coarser mesh of k-points may change the gradient by up to a quarter, or by 0.04 × 10²¹ V/m² where it is small."]}, "run_times": {"this_property": ["Our DFT code, r²SCAN single point with electric field gradients (5 atoms, 6,750 k-points, spin-polarised): 48 s on 16 vCPUs (Intel Xeon).", "Our DFT code, r²SCAN single point with electric field gradients (5 atoms, 3,168 k-points, spin-polarised): 68 s on 4 vCPUs (AMD EPYC).", "Our DFT code, r²SCAN single point (5 atoms, 1,458 k-points, spin-polarised): 45 s on 4 vCPUs (AMD EPYC).", "Together these used 20 vCPU-minutes."]}}